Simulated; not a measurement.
{"formula": "Bi2O(PO4)", "space_group": "C2/c", "property": "lattice thermal conductivity", "of": {"temperature_K": 300}, "method": {"name": "the phonons' Boltzmann equation with three-phonon, four-phonon and isotope scattering, and wave-like tunnelling between branches, on forces from r²SCAN", "program": "The DFT code, phono3py 4.13 and FourPhonon 1.3, with our own scripts for the force constants", "known_error": "In our tests near 300 K, some in PBEsol, crystals that were too anharmonic for this method or had imaginary modes came out at 0.3 to 4 times the measured value."}, "notes": ["The crystal is taken as perfectly ordered, and any mixing of its elements on one kind of site, as in a solid solution, would usually lower the conductivity, and greatly if their masses differ widely.", "An element's sites are numbered in the order in which the structure lists them.", "Wavevectors q are in the reciprocal axes of the conventional cell.", "The vibrations are calculated without spin–orbit coupling, which can shift them with such heavy atoms.", "The remaining notes are on the crystal's structure and ground state.", "The gap in r²SCAN is typically 20 to 30% too narrow, by our tests.", "With spin–orbit coupling a gap in r²SCAN is usually too narrow, so it needn't be nearer the real one than the gap without."], "caution": "Some of these results are doubtful; see the notes after them.", "structure": {"cell": {"a": 12.427, "b": 7.152, "c": 13.335, "beta": 115.28}, "sites": [["Bi", "8f", 0.0637, 0.1996, 0.4799], ["Bi", "8f", 0.1363, 0.2012, 0.8351], ["P", "8f", 0.1688, 0.3095, 0.2866], ["O", "8f", 0.0602, 0.0946, 0.9569], ["O", "8f", 0.1019, 0.3069, 0.16], ["O", "8f", 0.1414, 0.1323, 0.3393], ["O", "8f", 0.1372, 0.4731, 0.3429], ["O", "8f", 0.1959, 0.1851, 0.685]], "relaxed_in": "r²SCAN", "starting_structure": "a calculated one from the Alexandria database"}, "values": {"conductivity_W_per_m_K": null}, "ground_state": {"method": "r²SCAN", "program": "dft", "energy_above_hull_meV_per_atom": 74, "magnetic_order": "none"}, "notes_on_the_results": {"notes": ["The conductivity isn't settled, since the calculation gives its phonons a mean width of 22.1% of their frequencies, counting none as over 100%, which is too wide for the method, whose limit is 8%. That width may be the method's error, since the crystal has stiff bonds, with phonons up to 1105 cm⁻¹, and where such bonds swing, as in a molecular ion, this method can overstate four-phonon scattering. Without four-phonon scattering, whose calculated rates are unsure once they are so high, the mean width would be 5.0%. The fitted force constants give no imaginary phonon.", "The solution itself came to 0.69 W/(m K), as a mean over directions. That and the figures below may be far off, and count as no values. In our tests, crystals that were too anharmonic mostly came out at 0.4 to 0.9 times their measured conductivities, but CuI at 4 times. The force constants were fitted to the forces in 70 randomly displaced supercells, with Born charges found by perturbation theory with r²SCAN.", "By direction, the solution came to 0.68 W/(m K) along a, 0.67 along b and 0.76 along c, and its principal values are 0.63, 0.67 and 0.77. The lowest lies 13° from the normal to b and c.", "The heat capacity is 1.83 MJ/(m³ K). In displacements as large as classical thermal motion's, the cubic forces are 14% of the harmonic ones. The strongest bonds set that figure, which says little of a loosely held atom. Over all the modes, most of which carry little heat, the phonons' widths are on average 22.1% of their frequencies, and would be 5.0% without four-phonon scattering. Four-phonon collisions make 43% of the scattering of those that carry the heat.", "Half of the heat is carried by phonons below 221 cm⁻¹, and nine tenths below 470, in a spectrum that reaches 1105 and whose widest gap runs from 622 to 923. Half is carried by free paths of over 0.81 nm, in modes that hold 5.2% of the heat capacity. Half is carried by phonons that are faster than 1.8 km/s, and half by those that live longer than 0.45 ps. These medians follow whichever modes still carry the heat, so more scattering can raise them.", "By frequency, in steps of 100 cm⁻¹ from zero, the shares of the heat are 37, 7, 37, 1, 8 and 7%, with 3% above 600. By branch, counted from the lowest at each wavevector, the first 6 carry 9, 12, 4, 5, 2 and 1%, and the other 90 together 68%.", "These are the 8 modes with the largest shares of the heat on this mesh of 210 wavevectors, each with its number of equivalent wavevectors, its frequency, speed and lifetime, and their joint share: branch 2 at q = (0, 1/7, 0), ×2, 11 cm⁻¹, 1.6 km/s, 20 ps, 2.6%; branch 2 at q = (1/5, 0, 0), ×2, 14 cm⁻¹, 2.5 km/s, 6.0 ps, 1.6%; branch 2 at q = (1/5, 1/7, 0), ×4, 20 cm⁻¹, 2.5 km/s, 3.0 ps, 1.6%; branch 1 at q = (1/5, 0, 0), ×2, 7 cm⁻¹, 1.2 km/s, 19 ps, 1.2%; branch 4 at q = (2/5, 0, 0), ×2, 35 cm⁻¹, 2.2 km/s, 6.6 ps, 1.2%; branch 2 at q = (2/5, 0, −1/3), ×2, 19 cm⁻¹, 1.9 km/s, 5.8 ps, 0.9%; branch 50 at q = (1/5, 0, 0), ×2, 268 cm⁻¹, 8.2 km/s, 0.45 ps, 0.9%; branch 1 at q = (0, 1/7, 1/3), ×4, 24 cm⁻¹, 2.1 km/s, 1.9 ps, 0.8%. The modes nearest Γ also stand for the longer waves that the mesh misses, so their shares, and those of the lowest frequencies, depend on the mesh. The four-phonon rates are sampled at random, so the lifetime and share of a mode that is scattered mostly that way can be far off.", "It would be 68% higher without four-phonon scattering, the same with one isotope of each element, and the same by relaxation times, which treat every collision as resisting the flow. Tunnelling between modes gives 63% of it, or 0.43 W/(m K), which is left out of the shares of the heat above. Our own correction for the longest sound waves, which phono3py's mesh samples poorly, gives 2% of the conductivity. In grains of 100 nm, whose walls scatter every phonon, it is 0.68 W/(m K), or 99% as much. That includes 0.43 W/(m K) of tunnelling, which was calculated again with the walls' scattering added to the modes' widths. Of the heat in those grains, tunnelling aside, half is carried below 224 cm⁻¹ and nine tenths below 471, and the lowest three branches carry 23%. With tunnelling, the conductivity within such a grain is 0.67 W/(m K) along a, 0.66 along b and 0.76 along c. Tunnelling isn't calculated again for the mean values without four-phonon scattering and with one isotope of each element, but is held at 0.43 W/(m K).", "By the fitted force constants, the lowest optical mode at Γ is 20 cm⁻¹, moving the atoms mostly along b, with 68% of its kinetic energy on Bi (50% on Bi2 and 18% on Bi1) and 24% on O; and the lowest mode of the waves that double the cell, at q = (0, 0, 1/2), is 15 cm⁻¹, moving the atoms mostly along b, with 76% of its kinetic energy on Bi (43% on Bi2 and 32% on Bi1) and 18% on O. Under 40 cm⁻¹ the fit can be off by tens of cm⁻¹, and can hide a weak instability. A mode can be low because its atoms are heavy, so these shares needn't show which atom is held most loosely.", "At 300 K its phonons are strongly damped. Heat then also shifts their frequencies, which is left out, and can change the value by a third or more. The widths and the four-phonon share may be too high, and the conductivity too low, since the crystal has stiff bonds, with phonons up to 1105 cm⁻¹, and where such bonds swing, as in a molecular ion, this method can overstate four-phonon scattering.", "A separate calculation of its harmonic spectrum, by frozen waves, found no imaginary mode at its own wavevectors."]}, "run_times": {"this_property": ["Drawing of randomly displaced supercells: 3 s on 4 vCPUs (AMD EPYC).", "r²SCAN single point, 74 runs: from 12 s (96 atoms, 6 k-points) to 2.1 min (160 atoms, 6 k-points) on 16 vCPUs, summing to 67 min.", "r²SCAN DFPT permittivity and Born charges with their ground state (32 atoms, 32 k-points, further k-points of its own for the field's response): 2.3 min on 16 vCPUs (Intel Xeon).", "phono3py and FourPhonon, phonon Boltzmann transport with three-phonon scattering and randomly sampled four-phonon processes, after a fit of force constants to given forces (32 atoms, 210 three-phonon q-points): 15 min on 16 vCPUs (AMD EPYC).", "Together these used 22 vCPU-hours."]}}